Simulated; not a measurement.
{"formula": "K3MnO3", "space_group": "P2_1/c", "property": "relaxed structure and formation energy", "method": {"name": "r²SCAN+U (U = 1.7 eV on Mn)", "program": "dft", "known_error": "On oxides and halides with a U in our tests, it missed measured formation enthalpies by 0.03 eV per atom and volumes by 1% on average. Its competing phases and elements may have used one too. Put on one zero, their energies agreed within 0.13 meV per atom in nine of ten, but about one magnetic run in fifty ended in another state."}, "notes": ["A learned potential took the relaxation's first steps, and DFT finished it. No distortion of lower symmetry was looked for, except any that an order of spins or orbitals brings, so the crystal may be unstable against one.", "The hull is built from a list of measured and predicted phases of these elements, in the same method. Most of those were relaxed by a learned potential and then loosely by DFT, which in a few left the potential's cell as it was.", "The energies of the metals with a U, and of O₂, F₂ and Cl₂, each have a shift that is fitted to measured formation enthalpies.", "A label such as K1 counts that element's sites, in the structure's order.", "The formation energy is relative to bcc K, Mn's fitted energy and O₂'s fitted energy.", "In our tests on oxides, the gap in r²SCAN with a U missed measured ones by 0.5 eV on average, and was about as often too wide as too narrow.", "r²SCAN+U can choose the wrong magnetic order, or give one to a crystal that really has none."], "caution": "Some of these results are doubtful; see the notes after them.", "values": {"formation_energy_eV_per_atom": -1.712, "energy_above_hull_meV_per_atom": 0, "band_gap_eV": 2.15, "gap_is_direct": false, "least_direct_gap_eV": 2.2, "density_g_per_cm3": 2.89, "volume_Å3_per_atom": 18.07, "magnetic_order": "antiferromagnetic", "kind_of_order_is_decided_in_this_method": true, "net_moment_μB_per_formula_unit": 0.0, "dimensions_of_bonding": 3, "is_polar": false, "nearest_neighbours_Å": {"Mn–O": 1.85, "K–O": 2.59}, "neighbours": {"K1": "6 O (5 at 2.66 to 2.87 and 1 at 3.49 Å), 4 K (1 at 3.18, 2 at 3.41 and 1 at 3.46 Å) and 2 Mn at 3.35 and 3.37 Å [1 more O at 4.11 Å]", "K2 and K3": "5 O at 2.59 to 2.87 Å", "Mn": "4 O (1 at 1.85, 1 at 1.86 and 2 at 1.95 Å) [MnO₄, with angles of 87 to 141°]", "O1": "2 Mn at 1.95 Å (93° apart) and 4 K at 2.66 to 2.87 Å", "O2": "1 Mn at 1.85 Å and 6 K at 2.59 to 2.87 Å", "O3": "1 Mn at 1.86 Å and 6 K (5 at 2.66 to 2.82 and 1 at 3.49 Å)"}, "shortest_distances_of_other_pairs_Å": {"Mn–Mn": 2.82, "K–K": 2.93}, "lowest_mixture_of_other_formulas": [{"formula": "K4MnO4", "space_group": "P-1", "share_of_atoms": 0.429, "formation_energy_eV_per_atom": -1.689, "structure_is_from": "the Materials Project"}, {"formula": "K5Mn3O6", "space_group": "Pna2_1", "share_of_atoms": 0.333, "formation_energy_eV_per_atom": -1.727, "structure_is_from": "the Materials Project"}, {"formula": "K5MnO4", "space_group": "Pmn2_1", "share_of_atoms": 0.238, "formation_energy_eV_per_atom": -1.547, "structure_is_by_analogy": true}], "energy_above_that_mixture_meV_per_atom": -44}, "measured": ["Measured at an unlisted temperature: a = 6.638 Å, b = 11.394 Å, c = 6.760 Å and β = 96.91° (Brachtel and Hoppe, Zeitschrift für anorganische und allgemeine Chemie 446, 64, 1978; COD 1534307). The relaxed volume is 0.3% smaller. In the measured cell, the relaxed fractional coordinates put every atom within 0.07 Å of its measured place.", "Measured: volume 18.13 Å³/atom (diffraction)."], "structure": {"cell": {"a": 6.605, "b": 11.461, "c": 6.721, "beta": 96.14}, "sites": [["K", "4e", 0.0218, 0.2245, 0.0789], ["K", "4e", 0.3481, 0.5117, 0.6424], ["K", "4e", 0.4726, 0.2108, 0.4958], ["Mn", "4e", 0.1577, 0.5039, 0.1593], ["O", "4e", 0.1096, 0.0748, 0.4021], ["O", "4e", 0.275, 0.1195, 0.8076], ["O", "4e", 0.3012, 0.6281, 0.2829]], "relaxed_in": "r²SCAN+U (U = 1.7 eV on Mn)", "before_relaxation": {"source": "a measured one from the Crystallography Open Database", "space_group": "P2_1/c", "cell": {"a": 6.638, "b": 11.394, "c": 6.76, "beta": 96.91}, "sites": [["K", "4e", 0.0172, 0.2258, 0.0721], ["K", "4e", 0.3479, 0.5131, 0.6408], ["K", "4e", 0.4692, 0.2093, 0.4968], ["Mn", "4e", 0.1564, 0.505, 0.1584], ["O", "4e", 0.1144, 0.0704, 0.3985], ["O", "4e", 0.2716, 0.119, 0.8081], ["O", "4e", 0.2987, 0.6317, 0.2765]]}}, "notes_on_the_results": {"notes": ["Through its 4 O, Mn shares an edge with 1 Mn. That count leaves out K.", "Another structure of this formula, one built by analogy in space group P-1, lies 35 meV per atom above the crystal.", "The relaxed crystal is itself among the listed phases, one from the Materials Project, and the Materials Project or the COD lists a sample in its space group.", "Occupations of the d shells' natural orbitals, out of 1 for each spin, with U = 1.7 eV on Mn: Mn, majority 0.99 × 3, 0.97, 0.47 and minority 0.26, 0.15, 0.14, 0.11, 0.08.", "The electrons with a U may settle in several states, and this is the lowest that a search found in this cell.", "The band gap is indirect, from the zone-boundary point k = (0.5, 0, −0.5) to Γ. The least direct gap lies at Γ. Here k is in the reciprocal axes of the conventional cell."]}, "run_times": {"relaxation_and_ground_state": ["The learned potential PET-OMat, first guess at the structure, which DFT may not use (28 atoms): 12 s on 4 vCPUs (Intel Xeon).", "r²SCAN+U single point, 19 runs (spin-polarised): from 13 s (28 atoms, 24 k-points, light settings) to 62 s (28 atoms, 90 k-points) on 16 vCPUs, summing to 6.9 min.", "r²SCAN+U single point, 2 runs (28 atoms, 12 k-points, spin-polarised, light settings): 48 to 52 s each on 4 vCPUs (AMD EPYC).", "r²SCAN+U search for the lowest filling of the orbitals, 2 runs (28 atoms, 6 k-points, spin-polarised, light settings): 38 to 77 s each on 4 vCPUs (AMD EPYC).", "r²SCAN+U relaxation, 2 runs (28 atoms, 18 k-points, spin-polarised, 5 steps): 24 to 37 s each on 16 vCPUs (AMD EPYC).", "r²SCAN+U single point with band energies, 2 runs (28 atoms, 90 k-points, spin-polarised): 74 s (bands at 21 k-points) and 2.2 min (bands at 70 k-points) on 16 vCPUs (AMD EPYC).", "Together these used 3.3 vCPU-hours."]}}